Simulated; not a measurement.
{"formula": "CrTiSbO6", "space_group": "P4_2nm", "property": "infrared spectrum", "method": {"name": "r²SCAN+U (U = 1 eV on Cr and 1.4 eV on Ti), from the harmonic vibrations at Γ and the Born charges, with those charges from Berry phases, and with the electronic permittivity in HSE06", "program": "dft", "known_error": "In our tests of r²SCAN on 200 measured infrared and Raman lines of 41 crystals, half of the frequencies were within 1.6% and nine in ten within 7%, soft ones worst, but no intensity was compared with a measurement; none of those tests was on a magnet."}, "notes": ["In our tests HSE06's electronic permittivity was 5% below the measured one in MnO, and 7 to 25% below PBEsol+U's in four oxides.", "By symmetry, the optical modes are 3B1 + 9B2, seen in Raman spectra alone; 8A1 + 14E, seen in both Raman and infrared spectra; and 3A2, seen in neither.", "Only a few kinds of bond are examined in naming a mode's motion, so it may also stretch others.", "The lines are at their harmonic, transverse frequencies. Stability away from Γ wasn't calculated. Intensities are areas, averaged over directions and for a mole of the formula as it's written. A relative one has the largest as 100, and is null where symmetry forbids the line. Brackets give the direction of the field that is absorbed. Only the main shares of the kinetic energy are given.", "The values leave out spin–orbit coupling.", "The remaining notes are on the crystal's structure and ground state.", "In our tests on oxides, the gap in r²SCAN with a U missed measured ones by 0.5 eV on average, and was about as often too wide as too narrow.", "r²SCAN+U can choose the wrong magnetic order, or give one to a crystal that really has none."], "structure": {"cell": {"a": 4.607, "c": 9.083}, "sites": [["Cr", "2a", 0, 0, 0], ["Ti", "2a", 0, 0, 0.3299], ["Sb", "2a", 0, 0, 0.6663], ["O", "4c", 0.1941, 0.1941, 0.4986], ["O", "4c", 0.1945, 0.1945, 0.1693], ["O", "4c", 0.1961, 0.1961, 0.8324]], "relaxed_in": "r²SCAN+U (U = 1 eV on Cr and 1.4 eV on Ti)", "starting_structure": "a calculated one from the Materials Project"}, "values": {"infrared_active_lines": 22, "strongest_line_cm-1": 444, "its_intensity_km_per_mol": 2780, "total_intensity_km_per_mol": 11239, "highest_polar_longitudinal_frequency_cm-1": 812, "lines": [{"frequency_cm-1": 114, "symmetry": "E (⊥ c)", "relative_intensity": 0, "raman_active": true, "kinetic_energy": "Sb 64%, Ti 28%"}, {"frequency_cm-1": 138, "symmetry": "B1", "relative_intensity": null, "raman_active": true, "kinetic_energy": "O 100%"}, {"frequency_cm-1": 189, "symmetry": "E (⊥ c)", "relative_intensity": 1, "raman_active": true, "kinetic_energy": "Cr 51%, Ti 25%"}, {"frequency_cm-1": 190, "symmetry": "B2", "relative_intensity": null, "raman_active": true, "kinetic_energy": "Sb 63%, Cr 15%"}, {"frequency_cm-1": 231, "symmetry": "A2", "relative_intensity": null, "raman_active": false, "kinetic_energy": "O 100%"}, {"frequency_cm-1": 258, "symmetry": "A2", "relative_intensity": null, "raman_active": false, "kinetic_energy": "O 100%"}, {"frequency_cm-1": 259, "symmetry": "E (⊥ c)", "relative_intensity": 22, "raman_active": true, "kinetic_energy": "O 49%, Sb 37%"}, {"frequency_cm-1": 275, "symmetry": "E (⊥ c)", "relative_intensity": 44, "raman_active": true, "kinetic_energy": "Ti 59%, O 35%"}, {"frequency_cm-1": 295, "symmetry": "E (⊥ c)", "relative_intensity": 15, "raman_active": true, "kinetic_energy": "O 54%, Ti 23%"}, {"frequency_cm-1": 299, "symmetry": "B2", "relative_intensity": null, "raman_active": true, "kinetic_energy": "Cr 31%, Ti 24%, O 23%"}, {"frequency_cm-1": 310, "symmetry": "E (⊥ c)", "relative_intensity": 11, "raman_active": true, "kinetic_energy": "O 92%"}, {"frequency_cm-1": 333, "symmetry": "E (⊥ c)", "relative_intensity": 10, "raman_active": true, "kinetic_energy": "Cr 46%, O 44%"}, {"frequency_cm-1": 342, "symmetry": "B2", "relative_intensity": null, "raman_active": true, "kinetic_energy": "Ti 38%, Cr 34%, O 28%"}, {"frequency_cm-1": 348, "symmetry": "A1 (∥ c)", "relative_intensity": 0, "raman_active": true, "kinetic_energy": "Sb 52%, Cr 30%"}, {"frequency_cm-1": 355, "symmetry": "B1", "relative_intensity": null, "raman_active": true, "kinetic_energy": "O 100%"}, {"frequency_cm-1": 364, "symmetry": "E (⊥ c)", "relative_intensity": 22, "raman_active": true, "kinetic_energy": "Cr 42%, Ti 28%, Sb 17%"}, {"frequency_cm-1": 368, "symmetry": "A1 (∥ c)", "relative_intensity": 43, "raman_active": true, "kinetic_energy": "Ti 73%, Cr 17%", "motion": "stretches Ti–O"}, {"frequency_cm-1": 387, "symmetry": "B1", "relative_intensity": null, "raman_active": true, "kinetic_energy": "O 100%"}, {"frequency_cm-1": 417, "symmetry": "A2", "relative_intensity": null, "raman_active": false, "kinetic_energy": "O 100%"}, {"frequency_cm-1": 443, "symmetry": "E (⊥ c)", "relative_intensity": 4, "raman_active": true, "kinetic_energy": "O 92%", "motion": "stretches Ti–O"}, {"frequency_cm-1": 444, "symmetry": "A1 (∥ c)", "relative_intensity": 100, "raman_active": true, "kinetic_energy": "O 58%, Cr 37%"}, {"frequency_cm-1": 480, "symmetry": "E (⊥ c)", "relative_intensity": 9, "raman_active": true, "kinetic_energy": "O 95%"}, {"frequency_cm-1": 517, "symmetry": "B2", "relative_intensity": null, "raman_active": true, "kinetic_energy": "O 93%"}, {"frequency_cm-1": 519, "symmetry": "E (⊥ c)", "relative_intensity": 37, "raman_active": true, "kinetic_energy": "O 90%"}, {"frequency_cm-1": 548, "symmetry": "E (⊥ c)", "relative_intensity": 1, "raman_active": true, "kinetic_energy": "O 99%", "motion": "stretches Sb–O"}, {"frequency_cm-1": 552, "symmetry": "A1 (∥ c)", "relative_intensity": 0, "raman_active": true, "kinetic_energy": "O 100%"}, {"frequency_cm-1": 576, "symmetry": "E (⊥ c)", "relative_intensity": 18, "raman_active": true, "kinetic_energy": "O 92%", "motion": "stretches Sb–O"}, {"frequency_cm-1": 585, "symmetry": "A1 (∥ c)", "relative_intensity": 2, "raman_active": true, "kinetic_energy": "O 98%"}, {"frequency_cm-1": 616, "symmetry": "B2", "relative_intensity": null, "raman_active": true, "kinetic_energy": "O 95%", "motion": "stretches Sb–O"}, {"frequency_cm-1": 629, "symmetry": "E (⊥ c)", "relative_intensity": 62, "raman_active": true, "kinetic_energy": "O 93%", "motion": "stretches Sb–O"}, {"frequency_cm-1": 639, "symmetry": "B2", "relative_intensity": null, "raman_active": true, "kinetic_energy": "O 93%", "motion": "stretches Ti–O"}, {"frequency_cm-1": 643, "symmetry": "A1 (∥ c)", "relative_intensity": 0, "raman_active": true, "kinetic_energy": "O 100%", "motion": "stretches Sb–O and Ti–O"}, {"frequency_cm-1": 699, "symmetry": "B2", "relative_intensity": null, "raman_active": true, "kinetic_energy": "O 76%", "motion": "stretches Ti–O"}, {"frequency_cm-1": 718, "symmetry": "A1 (∥ c)", "relative_intensity": 0, "raman_active": true, "kinetic_energy": "O 98%", "motion": "stretches Sb–O"}, {"frequency_cm-1": 726, "symmetry": "B2", "relative_intensity": null, "raman_active": true, "kinetic_energy": "O 85%", "motion": "stretches Sb–O"}, {"frequency_cm-1": 765, "symmetry": "A1 (∥ c)", "relative_intensity": 0, "raman_active": true, "kinetic_energy": "O 99%", "motion": "stretches Sb–O and Ti–O"}, {"frequency_cm-1": 798, "symmetry": "B2", "relative_intensity": null, "raman_active": true, "kinetic_energy": "O 97%", "motion": "stretches Sb–O and Ti–O"}]}, "ground_state": {"method": "r²SCAN+U", "program": "dft", "energy_above_hull_meV_per_atom": 2, "magnetic_order": "antiferromagnetic"}, "notes_on_the_results": {"notes": ["The Born charges, as means over directions and each element's atoms, are 3.38 for Cr, 5.95 for Ti, 5.37 for Sb and −2.45 for O. A line's dipole needn't follow from the mean Born charges, since their principal values run from 2.55 to 3.85 for Cr and from −3.83 to −1.21 for O."]}, "run_times": {"this_property": ["r²SCAN+U finite-difference Γ-point phonons with their ground state (36 atoms, 36 k-points, spin-polarised): 12 min on 16 vCPUs (AMD EPYC).", "r²SCAN+U single point with Berry-phase polarisation, 22 runs (36 atoms, 5×5×5 k-mesh, spin-polarised): 32 s to 3.4 min each on 16 vCPUs (AMD EPYC), summing to 32 min.", "HSE06 single point (36 atoms, 16 k-points, spin-polarised): 80 s on 16 vCPUs (AMD EPYC).", "HSE06 DFPT permittivity and Born charges with their ground state (36 atoms, 16 k-points, further k-points of its own for the field's response, spin-polarised): 5.7 min on 32 vCPUs (AMD EPYC).", "Together these used 15 vCPU-hours."]}}